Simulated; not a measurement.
{"formula": "Ba2Ti3Nb4O18", "space_group": "P2_1/c", "property": "electric field gradients and quadrupole couplings", "method": {"name": "r²SCAN", "program": "dft", "known_error": "In our tests on 74 crystals, 83 quadrupole couplings of various elements lay typically 10% from the measured ones, and within 25% four times in five, though small ones can be far off."}, "notes": ["The gradients are for atoms at rest. Vzz is the tensor's principal value of largest size. A coupling is the size of eQVzz/h, for the isotope's tabulated quadrupole moment Q (Stone, IAEA, INDC(NDS)-0833, 2021). A site's number counts its element's sites in the structure's order.", "The remaining notes are on the crystal's structure and ground state.", "In a wide-gap oxide of Ti, V, Nb, Ta, Mo or W, the gap in r²SCAN is typically 0 to 15% below the measured edge of absorption, by our tests."], "caution": "Some of these results are doubtful; see the notes after them.", "values": {"sites": {"Ba": {"Vzz_1e21_V_per_m2": 2.95, "asymmetry": 0.76, "isotope": "137Ba", "quadrupole_coupling_size_MHz": 16.8, "highest_NQR_line_MHz": 9.18}, "Ti1": {"Vzz_1e21_V_per_m2": -4.23, "asymmetry": 0.57, "isotope": "49Ti", "quadrupole_coupling_size_MHz": 25.3, "highest_NQR_line_MHz": 5.23}, "Ti2": {"Vzz_1e21_V_per_m2": 2.63, "asymmetry": 0.98, "isotope": "49Ti", "quadrupole_coupling_size_MHz": 15.7, "highest_NQR_line_MHz": 3.02}, "Nb1": {"Vzz_1e21_V_per_m2": -6.54, "asymmetry": 0.3, "Vzz_axis": "at 69° to its shortest bond (to O)", "isotope": "93Nb", "quadrupole_coupling_size_MHz": 50.6, "highest_NQR_line_MHz": 8.38}, "Nb2": {"Vzz_1e21_V_per_m2": 8.92, "asymmetry": 0.75, "Vzz_axis": "at 87° to its shortest bond (to O)", "isotope": "93Nb", "quadrupole_coupling_size_MHz": 69.1, "highest_NQR_line_MHz": 11.0}, "O1": {"Vzz_1e21_V_per_m2": -1.88, "asymmetry": 0.79, "isotope": "17O", "quadrupole_coupling_size_MHz": 1.16, "highest_NQR_line_MHz": 0.319}, "O2": {"Vzz_1e21_V_per_m2": -1.97, "asymmetry": 0.76, "isotope": "17O", "quadrupole_coupling_size_MHz": 1.22, "highest_NQR_line_MHz": 0.335}, "O3": {"Vzz_1e21_V_per_m2": 1.18, "asymmetry": 0.96, "isotope": "17O", "quadrupole_coupling_size_MHz": 0.731, "highest_NQR_line_MHz": 0.195}, "O4": {"Vzz_1e21_V_per_m2": -2.32, "asymmetry": 0.83, "isotope": "17O", "quadrupole_coupling_size_MHz": 1.43, "highest_NQR_line_MHz": 0.39}, "O5": {"Vzz_1e21_V_per_m2": -1.39, "asymmetry": 0.14, "isotope": "17O", "quadrupole_coupling_size_MHz": 0.86, "highest_NQR_line_MHz": 0.257}, "O6": {"Vzz_1e21_V_per_m2": 0.74, "asymmetry": 0.66, "isotope": "17O", "quadrupole_coupling_size_MHz": 0.458, "highest_NQR_line_MHz": 0.128}, "O7": {"Vzz_1e21_V_per_m2": -2.66, "asymmetry": 0.46, "isotope": "17O", "quadrupole_coupling_size_MHz": 1.65, "highest_NQR_line_MHz": 0.475}, "O8": {"Vzz_1e21_V_per_m2": -1.85, "asymmetry": 0.21, "isotope": "17O", "quadrupole_coupling_size_MHz": 1.15, "highest_NQR_line_MHz": 0.341}, "O9": {"Vzz_1e21_V_per_m2": -1.69, "asymmetry": 0.62, "isotope": "17O", "quadrupole_coupling_size_MHz": 1.04, "highest_NQR_line_MHz": 0.294}}}, "structure": {"cell": {"a": 10.033, "b": 9.963, "c": 7.403, "beta": 111.67}, "sites": [["Ba", "4e", 0.2025, 0.0862, 0.5633], ["Ti", "2a", 0, 0, 0], ["Ti", "4e", 0.3767, 0.0142, 0.0896], ["Nb", "4e", 0.1026, 0.7455, 0.3481], ["Nb", "4e", 0.486, 0.7262, 0.9899], ["O", "4e", 0.0174, 0.5894, 0.7447], ["O", "4e", 0.0695, 0.1615, 0.1459], ["O", "4e", 0.0972, 0.6658, 0.1215], ["O", "4e", 0.1921, 0.5687, 0.5212], ["O", "4e", 0.2981, 0.676, 0.9589], ["O", "4e", 0.3229, 0.171, 0.9575], ["O", "4e", 0.4062, 0.0909, 0.34], ["O", "4e", 0.4181, 0.585, 0.3861], ["O", "4e", 0.492, 0.6601, 0.7511]], "relaxed_in": "r²SCAN", "starting_structure": "a calculated one from the Materials Project"}, "ground_state": {"method": "r²SCAN", "program": "dft", "energy_above_hull_meV_per_atom": 0, "magnetic_order": "none"}, "notes_on_the_results": {"notes": ["By Löwdin's projections, Nb1's d orbitals hold 3.05 electrons, and dxy + dx²−y² − (dxz + dyz)/2 − dz² is −0.02, with z along the axis of Vzz; Nb2's d orbitals hold 3.03 electrons, and dxy + dx²−y² − (dxz + dyz)/2 − dz² is +0.04, with z along the axis of Vzz. These counts move charge from anions to cations, so they compare only between sites with like neighbours, and to about 0.03 electron. A positive imbalance makes Vzz more positive, but uneven p orbitals, which aren't counted, often outweigh it.", "Where the asymmetry is near 1, Vzz's sign and axis say little."]}, "run_times": {"this_property": ["r²SCAN single point with electric field gradients (54 atoms, 60 k-points): 29 s on 16 vCPUs (AMD EPYC).", "r²SCAN single point (54 atoms, 60 k-points): 50 s on 16 vCPUs (AMD EPYC).", "Together these used 21 vCPU-minutes."]}}